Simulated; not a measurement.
{"material": "Im-3m Nb(100) on P4/nmm ZrS(001)", "family": "joints between two conductors", "design": {"substrate": "ZrS", "film": "Nb", "fit": 1}, "method": "One abrupt interface between two stoichiometric slabs in vacuum, at 0 K, with the film strained to the substrate. Each crystal was relaxed beforehand in r²SCAN+rVV10 in VASP. The learned potential PET-MAD ranked its faces and endings, and with D3 chose the arrangement, and but for a ferromagnet set the film's thinning and inner displacements and each slab's far face, which DFT holds as they are. r²SCAN+rVV10 in our DFT code (PAW, 480 eV, dipole correction) relaxed up to 6 Å on each side of the interface, and the same atoms of each slab alone, for up to three pairs of endings. The values are those of the pair with the highest work of separation less what its two cuts cost in the potential.", "check_against_measurements": {"summary": "The works were compared with published values for 30 pairs. The 6 pairs of solid elements, whose values rest on estimated surface energies, were 0.27 J/m² off (root mean square), but the 24 of a metal on a carbide, nitride or boride, mostly measured as liquid drops and then raised by 28% (the median by which the solid metals' calculated surface energies exceed their liquids' measured surface tensions), were 1.3 J/m² too high on average, and their differences hardly beat predicting none (1.15 against 1.26 J/m²). The work functions of 41 faces, nearly all of elements, were 0.31 eV off, and 0.11 eV too low on average. Works between other compounds, and the distance, are unchecked. About a fifth of the library was added after this comparison: most of its magnets, ordered alloys and semimetals, every crystal of over 24 atoms, and those with Pr, Nd or a noble gas.", "properties": {"work of separation": {"bar": "missed, with an error in a change of 1.18 J/m², against a bar of 0.45 and 1.44 for predicting no change", "least_change_taken_as_resolved": "1.45 J/m²"}, "contact potential": {"bar": "missed, with an error in a change of 0.41 eV, against a bar of 0.30 and 0.82 for predicting no change", "least_change_taken_as_resolved": "0.45 eV"}}}, "warnings": ["Nothing tests whether the two crystals would react, or whether this interface could be grown. Other faces, endings or oxygen contents can give very different values."], "substrate": {"formula": "ZrS", "space_group": "P4/nmm", "lattice_lengths_A": [3.592, 3.592, 5.526], "face": "(001)", "cells_in_the_ending": 1, "outer_planes_before_relaxing": "S, Zr at 0.6 Å, Zr at 2.7 Å", "bare_work_function_eV": 3.39}, "film": {"formula": "Nb", "space_group": "Im-3m", "lattice_lengths_A": [3.294, 3.294, 3.294], "face": "(100)", "cells_in_the_ending": 1, "outer_planes_before_relaxing": "Nb, Nb at 1.6 Å", "bare_work_function_eV": 3.85}, "fit": "5 cells of Nb(100) on 4 of ZrS(001), with [012] along [100], in 51.6 Å² and 83 atoms; the film is strained by −2.5% and −2.5% in the plane and +3.1% along its normal", "values": {"work_of_separation_J_per_m2": 2.61, "shortest_distance_across_A": 2.41, "contact_potential_eV": 0.46}, "standard_errors": {}, "definitions": {"work_of_separation_J_per_m2": "The energy to part the interface into two relaxed slabs, with the film still strained.", "shortest_distance_across_A": "The shortest distance between an atom of the substrate and one of the film.", "contact_potential_eV": "The film's work function less the substrate's, on the bare faces that join."}, "search": ["the learned potential PET-MAD, with D3's dispersion, relaxed 32 placings, and has a work of separation of 2.59 J/m² for this one", "ZrS ends, before relaxing and in one cell of its face, in S, Zr at 0.6 Å, Zr at 2.7 Å"], "other_endings": [], "bonding": "shortest distance across 2.41 Å (Nb–S, the film's atom first); contacts within 1.17 times their covalent radii and 0.7 Å of both atoms' shortest: Nb–S 17.4 per nm² at 2.41–2.66 Å, Nb–Zr 7.8 per nm² at 2.93 Å", "structure": {"cell_A": [[7.184, 0.0, 0.0], [0.0, 7.184, 0.0], [0.0, 0.0, 40.32]], "symbols": "S Zr Zr S S Zr Zr S S Zr Zr S S Zr Zr S S Zr Zr S S Zr Zr S S Zr Zr S S Zr Zr S S Zr Zr S S Zr Zr S S Zr Zr S S Zr Zr S Nb Nb Nb Nb Nb Nb Nb Nb Nb Nb Nb Nb Nb Nb Nb Nb Nb Nb Nb Nb Nb Nb Nb Nb Nb Nb Nb Nb Nb Nb Nb Nb Nb Nb Nb", "substrate_atoms": 48, "positions_from_the_learned_potential_A": [[1.79, 7.17, 6.87], [7.18, 1.79, 7.6], [1.8, 7.17, 9.54], [0.0, 1.79, 10.25], [1.8, 0.0, 12.57], [0.0, 1.8, 13.19], [1.8, 0.0, 15.26], [0.0, 1.8, 15.88], [1.82, 0.03, 18.17], [0.0, 1.8, 18.81], [1.76, 0.07, 20.86], [0.0, 1.81, 21.44], [1.79, 3.58, 6.87], [7.18, 5.38, 7.6], [1.8, 3.58, 9.54], [0.0, 5.38, 10.25], [1.8, 3.59, 12.57], [0.0, 5.39, 13.19], [1.8, 3.59, 15.26], [0.0, 5.39, 15.88], [1.82, 3.57, 18.17], [0.0, 5.39, 18.6], [1.86, 3.63, 20.86], [7.18, 5.4, 21.09], [5.38, 7.17, 6.87], [3.59, 1.79, 7.6], [5.39, 7.17, 9.54], [3.59, 1.79, 10.25], [5.39, 0.0, 12.57], [3.59, 1.8, 13.19], [5.39, 0.0, 15.26], [3.59, 1.8, 15.88], [5.37, 0.03, 18.17], [3.59, 1.8, 18.93], [5.32, 7.17, 20.86], [3.59, 1.81, 21.94], [5.38, 3.58, 6.87], [3.59, 5.38, 7.6], [5.39, 3.58, 9.54], [3.59, 5.38, 10.25], [5.39, 3.59, 12.57], [3.59, 5.39, 13.19], [5.39, 3.59, 15.26], [3.59, 5.39, 15.88], [5.36, 3.58, 18.16], [3.59, 5.39, 18.81], [5.41, 3.53, 20.86], [3.6, 5.4, 21.44], [1.45, 2.53, 33.45], [3.61, 1.81, 31.9], [4.33, 3.97, 30.21], [3.61, 1.81, 28.51], [4.29, 3.98, 26.83], [3.6, 1.81, 25.25], [4.06, 3.95, 23.44], [2.89, 6.84, 33.45], [5.04, 6.12, 31.9], [5.76, 1.09, 30.21], [5.04, 6.12, 28.51], [5.77, 1.12, 26.83], [5.07, 6.16, 25.13], [5.74, 1.34, 23.43], [5.76, 1.09, 33.45], [0.73, 0.37, 31.9], [1.45, 2.53, 30.21], [0.73, 0.37, 28.51], [1.43, 2.5, 26.83], [0.76, 0.34, 25.14], [1.45, 2.28, 23.44], [0.01, 5.4, 33.45], [2.17, 4.68, 31.9], [2.89, 6.84, 30.21], [2.17, 4.68, 28.51], [2.92, 6.83, 26.83], [2.13, 4.65, 25.14], [3.12, 6.84, 23.43], [4.32, 3.96, 33.45], [6.48, 3.25, 31.9], [0.02, 5.4, 30.21], [6.48, 3.25, 28.51], [0.01, 5.4, 26.81], [6.43, 3.28, 25.14], [0.02, 5.4, 23.51]], "relaxed_positions_A": [[1.79, 7.17, 6.87], [7.18, 1.79, 7.6], [1.8, 7.17, 9.54], [0.0, 1.79, 10.25], [1.8, 0.0, 12.57], [0.0, 1.8, 13.19], [1.8, 0.0, 15.26], [0.0, 1.8, 15.88], [1.81, 0.01, 18.14], [0.0, 1.8, 18.67], [1.8, 0.1, 20.8], [0.0, 1.8, 21.34], [1.79, 3.58, 6.87], [7.18, 5.38, 7.6], [1.8, 3.58, 9.54], [0.0, 5.38, 10.25], [1.8, 3.59, 12.57], [0.0, 5.39, 13.19], [1.8, 3.59, 15.26], [0.0, 5.39, 15.88], [1.81, 3.58, 18.14], [0.0, 5.39, 18.52], [1.9, 3.59, 20.8], [7.19, 5.39, 21.01], [5.38, 7.17, 6.87], [3.59, 1.79, 7.6], [5.39, 7.17, 9.54], [3.59, 1.79, 10.25], [5.39, 0.0, 12.57], [3.59, 1.8, 13.19], [5.39, 0.0, 15.26], [3.59, 1.8, 15.88], [5.38, 0.02, 18.14], [3.59, 1.8, 18.71], [5.29, 7.19, 20.8], [3.6, 1.8, 21.87], [5.38, 3.58, 6.87], [3.59, 5.38, 7.6], [5.39, 3.58, 9.54], [3.59, 5.38, 10.25], [5.39, 3.59, 12.57], [3.59, 5.39, 13.19], [5.39, 3.59, 15.26], [3.59, 5.39, 15.88], [5.38, 3.59, 18.14], [3.59, 5.39, 18.67], [5.38, 3.5, 20.8], [3.6, 5.39, 21.34], [1.45, 2.52, 33.37], [3.6, 1.81, 31.82], [4.32, 3.96, 30.14], [3.6, 1.81, 28.44], [4.3, 3.97, 26.76], [3.6, 1.8, 25.19], [4.02, 3.96, 23.35], [2.88, 6.83, 33.37], [5.04, 6.12, 31.82], [5.76, 1.09, 30.14], [5.04, 6.12, 28.44], [5.77, 1.11, 26.76], [5.06, 6.15, 25.07], [5.76, 1.38, 23.35], [5.76, 1.09, 33.37], [0.73, 0.37, 31.82], [1.45, 2.53, 30.14], [0.73, 0.37, 28.44], [1.43, 2.5, 26.76], [0.76, 0.34, 25.07], [1.44, 2.22, 23.35], [0.01, 5.4, 33.37], [2.17, 4.68, 31.82], [2.88, 6.84, 30.14], [2.17, 4.68, 28.44], [2.9, 6.82, 26.76], [2.13, 4.64, 25.07], [3.17, 6.83, 23.35], [4.32, 3.96, 33.37], [6.48, 3.24, 31.82], [0.01, 5.4, 30.14], [6.48, 3.25, 28.44], [0.01, 5.4, 26.69], [6.43, 3.26, 25.07], [0.0, 5.39, 23.42]], "largest_force_eV_per_A": 0.008}, "run_times": ["structure search with the learned potential PET-MAD and D3 (83 atoms): 80 s on 16 vCPUs (AMD EPYC).", "r²SCAN+rVV10 relaxation of a slab in our DFT code, 3 runs (35 to 83 atoms): 38 to 177 s each on 16 vCPUs (AMD EPYC).", "r²SCAN+rVV10 single point of a slab in our DFT code, 2 runs (48 to 83 atoms): 26 to 369 s each on 16 vCPUs (AMD EPYC).", "r²SCAN+rVV10 single point of a slab in our DFT code (35 atoms): 90 s on 16 vCPUs (AMD EPYC)."]}